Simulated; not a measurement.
{"property": "XPS core-level shifts at a defect", "host": "monoclinic HfO₂", "formula": "HfO2", "space_group": "P2_1/c", "defect": "C on a site of O next to Sn on a site of Hf", "symbol": "C_O–Sn_Hf(-2)", "charge": -2, "series": ["Core-level shifts of C in monoclinic HfO₂", "Core-level shifts of Sn in monoclinic HfO₂", "Core-level shifts of the host's atoms around a guest on a site of O next to Sn on a site of Hf in monoclinic HfO₂"], "method": "Every value is calculated by DFT, and not measured, in the plane-wave PAW program VASP 6.6.1. The cell has 144 sites, on a lattice from r²SCAN in our DFT code, with one mean-value k-point, a cutoff of 410 eV and the PAW files C, Hf_sv_GW, O and Sn_d. The start is the lowest state of this charge in an earlier search of many sites, shapes and spins, in r²SCAN and HSE06. Its relaxation is in the meta-GGA r²SCAN, as a closed shell. That state's bonds, charges and core levels are used to choose at most three atoms, within 5.5 Å of the defect. On that structure, r²SCAN, the screened hybrid HSE06 and the GGA PBEsol give each one's binding energy as the difference of two total energies (ΔSCF), without and with a whole core hole. Its electron leaves the cell, the valence electrons relax, and the atoms and the other core electrons are held. The hole has no spin, and there is no spin–orbit coupling. Such an energy holds a constant of the PAW file, so only its shift is given, from a reference in the same supercell. Our own code aligns each cell with the perfect one by its far atoms' core levels, and takes out the potential of a charged defect's images, as Kumagai and Oba's point charges (Phys. Rev. B 89, 195205) in the crystal's calculated static permittivity. Bader charges are from critic2, with the smooth valence density summed in the whole density's basins, so they can differ from all-electron ones. The warm-ups start from neutral atoms' density, which in a charged cell draws a harmless warning from VASP's mixer (BRMIX).", "definitions": "A positive shift is to a higher binding energy. It's that between two peaks of one sample, with one Fermi level, in the limit of few defects. A defect that moves the Fermi level also moves all the peaks together, which isn't counted. A charged defect's own potential is counted, with no screening by free carriers or by a nearby defect of the other sign. The initial-state part is from the Kohn–Sham core level in the ground state, and the screening part is the rest, which is negative where the electrons screen the hole better than at the reference. The final state is the one that an SCF with a closed shell reached, and there are no satellites, widths or intensities. Few atoms lie beside a dilute defect, so a shift doesn't show that its peak could be seen. A small v is a vacancy.", "lab_check": "This method missed its lab check, whose mark was a mean miss of 25%. On 36 shifts of a host's atom with one or two known bonds changed, r²SCAN's mean miss was 0.63 eV, or 56% of the measured shifts' mean size (59% in HSE06 and 52% in PBEsol). Of the 34 that were measured at 0.3 eV or more, it gave 33 the right sign and 1 almost no shift, but it gave the smaller shift of Si–H in silicon the wrong sign. All are lines of O, C, Si, Ge or As, so no metal's line was checked, and none was measured at a lone defect in a bulk crystal. They are of the same bond at a surface, at an interface or in a film, where its strain, screening and charge differ. Our shift was too large in 13 of the 14 where our defect was charged (mostly O–H), and too small in 15 of the 22 where it was neutral. On 6 shifts between two forms of a guest, mostly in heavily doped or implanted samples, r²SCAN's mean miss was 2.55 eV (89%), with every sign right. Most of that miss is from two shifts in SiO₂ between forms of opposite charge, which it made about 2.5 times too large.", "known_error": "In our tests in r²SCAN, a cell about twice as large moved 35 shifts at 16 charged defects by a mean 0.02 eV (1.5% of their mean size) and at most 0.08, and 12 shifts at 6 neutral ones by a mean 0.04 eV (6%) and at most 0.15, at a deep defect in silicon. A cutoff of 600 eV with harder PAW files for the light elements moved 20 shifts by a mean 0.01 eV (0.7%). Like atoms' core levels in the perfect cells differ by up to 0.04 eV, and mostly by under 0.01, so a shift of under 0.1 eV means little. Searching 61 defects again, with three times the random moves, found a lower state at 7 of their 183 stable charges (4%).", "notes": ["In our tests on a few gas molecules, this PAW file for Hf, with its frozen core, made Hf 4f shifts from the HfO₂ molecule's line about 0.3 eV (19%) larger than all-electron ΔSCF's in PySCF."], "lines": [{"line": "C 1s", "atom": "C1", "which": "the defect's own C", "neighbours_in_r²SCAN": "1 Sn at 2.05 Å, 3 Hf at 2.16 to 2.18 Å and 1 O at 2.62 Å", "Bader_charge_in_r²SCAN_e": -1.71, "against": "the line of C_i(+4) in the same crystal", "shift_eV": {"r²SCAN": -11.83, "HSE06": -11.93, "PBEsol": -11.09}, "agreement_between_methods": "The three methods agree on the sign. They span 0.84 eV, or 7% of their mean size.", "parts_in_r²SCAN_eV": {"initial_state": -10.28, "screening": -1.55}, "alignment_and_images_included_in_r²SCAN_eV": -1.11, "reference_sites_in_r²SCAN": [{"neighbours": "4 O at 1.39 to 1.43 Å and 4 Hf at 2.61 to 2.81 Å", "Bader_charge_e": 2.1}]}, {"line": "Sn 3d", "atom": "Sn2", "which": "the defect's own Sn", "neighbours_in_r²SCAN": "1 C at 2.05 Å and 5 O at 2.07 to 2.34 Å", "Bader_charge_in_r²SCAN_e": 2.25, "against": "the line of Sn_Hf(0) in the same crystal", "shift_eV": {"r²SCAN": -1.3, "HSE06": -1.37, "PBEsol": -1.21}, "agreement_between_methods": "The three methods agree on the sign. They span 0.16 eV, or 12% of their mean size.", "parts_in_r²SCAN_eV": {"initial_state": -1.06, "screening": -0.24}, "alignment_and_images_included_in_r²SCAN_eV": -0.36, "reference_sites_in_r²SCAN": [{"neighbours": "7 O at 2.04 to 2.39 Å", "Bader_charge_e": 2.56}]}, {"line": "Hf 4f", "atom": "Hf8", "which": "the Hf whose bonds the defect changes most, or one of several such, which is on or near a site of its own, 2.2 Å from the nearest part of the defect", "neighbours_in_r²SCAN": "6 O at 2.08 to 2.27 Å and 1 C at 2.18 Å", "Bader_charge_in_r²SCAN_e": 2.52, "against": "the line of Hf in the perfect crystal", "shift_eV": {"r²SCAN": -1.35, "HSE06": -1.39, "PBEsol": -1.25}, "agreement_between_methods": "The three methods agree on the sign. They span 0.14 eV, or 11% of their mean size.", "parts_in_r²SCAN_eV": {"initial_state": -1.09, "screening": -0.26}, "alignment_and_images_included_in_r²SCAN_eV": -0.32, "reference_sites_in_r²SCAN": [{"neighbours": "7 O at 2.04 to 2.25 Å", "Bader_charge_e": 2.65}]}], "structure_in_r²SCAN": {"shape": "One C lies on a 4-fold site of O, with 1 Sn at 2.05 Å, 3 Hf at 2.16 to 2.18 Å and 4 O at 2.62 to 2.80 Å. One Sn lies on a 7-fold site of Hf, with 1 C at 2.05 Å and 6 O at 2.07 to 2.67 Å. Those two atoms are 2.05 Å apart. The site of O that holds C is of kind 1 of 2, which has 4 Hf at 2.14 to 2.25 Å in the perfect crystal.", "largest_force_eV_per_Å": 0.03, "triplet_above_the_closed_shell_at_this_structure_and_k_point_eV": 2.96, "nearest_and_most_shifted_atoms": {"columns": "atom, x, y and z (Å from the defect's middle), Bader charge (e), and initial-state shift (eV; C 1s, Hf 4f, O 1s and Sn 3d) from its own site in the perfect crystal, or for one of the defect's own atoms from its reference", "rows": ["C1 -0.357 -0.637 -0.716 -1.71 -10.28", "Sn2 0.357 0.637 0.716 +2.25 -1.06", "O3 2.140 -0.367 1.033 -1.30 -0.39", "O4 1.411 2.264 -0.026 -1.31 -0.32", "O5 1.046 1.366 2.585 -1.30 -0.25", "Hf6 -1.906 -1.788 0.255 +2.51 -1.03", "Hf7 0.654 -2.179 -1.861 +2.54 -0.85", "Hf8 -1.476 0.329 -2.321 +2.52 -1.09", "O9 -1.276 1.838 1.651 -1.35 -0.43", "O10 -0.867 -0.863 2.023 -1.34 -0.60", "O11 -2.746 -1.175 -1.654 -1.29 -0.61", "O12 -1.001 2.020 -1.119 -1.33 -1.06", "O13 0.077 -0.812 -3.418 -1.35 -0.49", "O14 -0.867 -3.433 -0.923 -1.36 -0.45", "O15 2.481 -1.224 -1.645 -1.29 -0.37", "O16 1.515 -2.987 -0.033 -1.30 -0.45", "Hf17 0.689 2.886 -1.927 +2.63 -0.51", "O18 1.887 -3.795 -2.637 -1.30 -0.58"]}, "references": {"C_i(+4)": "One C lies between the sites, with 4 O at 1.39 to 1.43 Å and 4 Hf at 2.61 to 2.81 Å. Of the host's other atoms, these have drawn apart: Hf–O from 2.14 to 2.90 Å, O–Hf from 2.16 to 2.97 Å and Hf–O from 2.14 to 2.81 Å.", "Sn_Hf(0)": "One Sn lies on a 7-fold site of Hf, with 7 O at 2.04 to 2.39 Å."}, "primitive_cell_Å": ["5.1136 0.0000 -0.0068", "0.0000 5.1816 0.0000", "-0.8647 0.0000 5.2237"], "supercell_matrix": [[-1, 2, -1], [1, 2, 1], [2, -1, -1]], "nearest_image_Å": 12.4}, "run_times": ["r²SCAN relaxation in VASP, with core levels and a triplet's single point, 3 runs (144 to 145 atoms): 564 to 1,096 s each on 16 vCPUs (AMD EPYC).", "r²SCAN relaxation of the perfect cell in VASP, with core levels and Bader charges (144 atoms): 341 s on 16 vCPUs (AMD EPYC).", "r²SCAN single point in VASP, and its Bader charges in critic2, 4 runs (144 to 145 atoms): 246 to 274 s each on 16 vCPUs (AMD EPYC, Intel Xeon).", "r²SCAN single points without a core hole and with each, in VASP, from a semilocal warm-up, 5 runs (144 to 145 atoms): 415 to 891 s each on 16 vCPUs (AMD EPYC).", "HSE06 single point without a core hole, in VASP, from a semilocal warm-up, 4 runs (144 to 145 atoms): 1,096 to 2,085 s each on 16 vCPUs (AMD EPYC, Intel Xeon).", "HSE06 single point with a core hole, in VASP, from a semilocal warm-up, 8 runs (144 to 145 atoms): 1,254 to 2,248 s each on 16 vCPUs (AMD EPYC, Intel Xeon).", "PBEsol single points without a core hole and with each, in VASP, from a semilocal warm-up, 5 runs (144 to 145 atoms): 199 to 776 s each on 16 vCPUs (AMD EPYC).", "PBEsol single point without a core hole, in VASP, from a semilocal warm-up (144 atoms): 222 s on 16 vCPUs (AMD EPYC)."]}